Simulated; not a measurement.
{"formula": "Ca2CeZrAs4", "space_group": "P2/m", "property": "orbital make-up of the electronic states", "method": {"name": "r²SCAN, with Löwdin's projections of the states", "program": "our DFT code", "known_error": "In our tests on 61 crystals, our DFT code and VASP agreed within 0.05 eV on a centre and 1 point on a share nine times in ten, but another choice of orbitals often changes a share by 10 to 60% of itself, and typically moves a centre by 0.1 eV, or by 0.3 for an early metal's d and 0.7 for a metal's p."}, "notes": ["Our DFT code projects the states on free atoms' orbitals, made orthogonal by Löwdin's method, and our own script averages over energy, so counts and shares are approximate.", "A shell's centre is the mean energy of the middle 80% of its filled states, over all its element's atoms, and its marks are the means around their 10% and 90% points. Its count includes its share of the bonds, so a formally empty shell has one too.", "Energies are from the valence-band top, and states are counted down to −12 eV, or −17 for Ce 5d, Zr 4d, As 4s and As 4p. A shell may have gaps between its marks, so its centre is a mean and needn't be a level. Weight in a distant band can pull a mark far out, and the centre too.", "The shares of the highest filled and the lowest empty state are means over any states that are degenerate with them. Those within 0.3 eV can differ, since a flatter band nearby can outweigh that state.", "The rest of the states lies in shells that aren't named, such as most elements' outer s, or in no orbital, as between the atoms. Most metals' empty p shells aren't projected on, so their neighbours' counts and shares take in part of that weight.", "The empty d shell of Ca is projected on for the shares, and not for the counts.", "The d shells of Ca and Ce are wide enough to take in part of the neighbours' states, so their weight in the filled states can be too high.", "These states are calculated without spin–orbit coupling, which would split Ce 4f.", "The remaining notes are on the crystal's structure and ground state.", "r²SCAN leaves the 4f electron of trivalent Ce at the Fermi level, which can make an insulator a metal. A partly filled 4f shell has several states in r²SCAN, and a calculation can end in one that is up to 0.1 eV per atom above the lowest."], "caution": "The crystal's structure or ground state is in some doubt; see the notes after the results.", "structure": {"cell": {"a": 7.114, "b": 4.108, "c": 7.194, "beta": 109.05}, "sites": [["Ca", "1a", 0, 0, 0], ["Ca", "1e", 0.5, 0.5, 0], ["Ce", "1f", 0, 0.5, 0.5], ["Zr", "1g", 0.5, 0, 0.5], ["As", "2m", 0.2556, 0, 0.7316], ["As", "2n", 0.2674, 0.5, 0.2728]], "relaxed_in": "r²SCAN", "starting_structure": "a calculated one from the Alexandria database"}, "values": {"filled_shells": {"Ce 5d": {"electrons_per_atom": 2.3, "centre_eV": null, "lower_mark_eV": null, "upper_mark_eV": -1.1}, "Ce 4f": {"electrons_per_atom": 1.0, "centre_eV": -0.79, "lower_mark_eV": -1.9, "upper_mark_eV": -0.3}, "Zr 4d": {"electrons_per_atom": 2.7, "centre_eV": null, "lower_mark_eV": null, "upper_mark_eV": -1.2}, "As 4s": {"electrons_per_atom": 1.6, "centre_eV": -9.93, "lower_mark_eV": -10.4, "upper_mark_eV": -9.0}, "As 4p": {"electrons_per_atom": 4.2, "centre_eV": -1.86, "lower_mark_eV": -3.2, "upper_mark_eV": -0.7}}, "shares_within_0.3_eV_of_the_valence_band_top_percent": {"As 4p": 55, "Ce 4f": 34, "Ca 3d": 5, "Zr 4d": 3, "Ce 5d": 2, "the rest": 1}, "shares_within_0.3_eV_of_the_conduction_band_bottom_percent": {"Ce 4f": 82, "Zr 4d": 7, "Ca 3d": 4, "Ce 5d": 3, "As 4p": 2, "the rest": 1}, "shares_of_the_highest_filled_state_percent": {"Ce 4f": 50, "As 4p": 49, "the rest": 1}, "shares_of_the_lowest_empty_state_percent": {"Zr 4d": 47, "Ca 3d": 28, "Ce 5d": 17, "As 4p": 4, "the rest": 4}}, "ground_state": {"method": "r²SCAN", "program": "our DFT code", "energy_above_hull_meV_per_atom": 13, "magnetic_order": "none"}, "notes_on_the_results": {"notes": ["Part of Ce 5d lies far down, among the s bands, which pull its lower mark down to −9.7 eV, and can pull its centre too, which comes out at −2.87 eV, so neither is given as a value.", "Part of Zr 4d lies far down, among the s bands, which pull its lower mark down to −6.9 eV, and can pull its centre too, which comes out at −2.33 eV, so neither is given as a value.", "The remaining notes are on the crystal's structure and ground state.", "In r²SCAN, a gap as narrow as this crystal's is often half the real one, or less.", "Its Ce comes out tetravalent, with no moment, which is doubtful in a compound without N, O, F or Cl: in our tests Ce was trivalent in all 30 such compounds that had a gap and a measured structure, though most of their formulas ask for that. So the real crystal, if it exists, may have moments on Ce, and then a narrower gap or none, whatever the method's usual error."]}, "run_times": {"this_property": ["Our DFT code, r²SCAN single point with density of states, 2 runs (8 atoms, 175 k-points, 1,008-point k-mesh for the density of states): 47 to 51 s each on 16 vCPUs (Intel Xeon).", "Of these, the runs added for the analysis of the shells (methods run: r²SCAN) used 13 vCPU-minutes.", "Of these, the runs added for the analysis of the band edges (methods run: r²SCAN) used 14 vCPU-minutes.", "A calculation may also rest on runs that weren't added for it."]}}